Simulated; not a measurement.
{"formula": "Sr3SbP", "space_group": "Pnma", "property": "electronic permittivity and Born charges", "method": {"name": "HSE06 perturbation theory, with the ions held, on the structure from r²SCAN+rVV10", "program": "dft", "known_error": "In our tests of HSE06 on 19 crystals without moments, the electronic permittivity was typically 2% from the measured one, and at worst 35% too low."}, "notes": ["The indices and the reflectance, at normal incidence, hold well below the gap and above the vibrations, and the polarisability is by Clausius and Mossotti's relation. A single permittivity is a mean over directions, and the single index and the reflectance follow from the mean electronic permittivity. The principal indices are listed lowest first, and the birefringence is their spread.", "Tensors have x along a and y in the plane of a and b, and a Born tensor is that of the atom at its site's listed position, with a row for each direction of the field. An element's sites are numbered in the structure's order.", "The structure's stability wasn't tested in HSE06.", "The values leave out spin–orbit coupling.", "The remaining notes are on the crystal's structure and ground state.", "The gap in r²SCAN+rVV10 is typically 20 to 30% too narrow, by our tests."], "caution": "Some of these results are doubtful; see the notes after them.", "values": {"electronic_permittivity": 7.0, "refractive_index": 2.65, "principal_refractive_indices": [2.619, 2.638, 2.679], "birefringence": 0.06, "reflectance_below_the_gap": 0.204, "electronic_polarisability_Å3_per_formula_unit": 28.7, "electronic_permittivity_tensor": [[7.18, 0, 0], [0, 6.96, 0], [0, 0, 6.86]], "born_charges_e": [{"site": "Sr1", "mean": 2.05, "tensor": [[1.96, 0, -0.35], [0, 2.2, 0], [-0.31, 0, 1.98]]}, {"site": "Sr2", "mean": 2.15, "tensor": [[2.28, 0.06, -0.08], [-0.01, 2.06, 0.39], [-0.04, 0.34, 2.11]]}, {"site": "Sb", "mean": -3.04, "tensor": [[-3.13, 0, -0.09], [0, -3.02, 0], [0.11, 0, -2.96]]}, {"site": "P", "mean": -3.31, "tensor": [[-3.38, -0.17, 0.23], [-0.27, -3.3, -0.17], [-0.16, 0.31, -3.24]]}]}, "structure": {"cell": {"a": 8.293, "b": 11.159, "c": 7.808}, "sites": [["Sr", "4c", 0.0502, 0.25, 0.117], ["Sr", "8d", 0.1942, 0.0588, 0.6906], ["Sb", "4c", 0.428, 0.25, 0.9783], ["P", "4a", 0, 0, 0]], "relaxed_in": "r²SCAN+rVV10", "starting_structure": "a guess, made by putting other elements into another crystal's structure, and relaxing or resizing it with learned potentials"}, "ground_state": {"method": "r²SCAN+rVV10", "program": "dft", "energy_above_hull_meV_per_atom": 0, "magnetic_order": "none"}, "notes_on_the_results": {"notes": ["Those differ slightly, which adds to the error of any difference between the runs, and can by itself fail a check.", "The field's k-mesh was a little too coarse. So HSE06's response is corrected by two thirds of the change that r²SCAN shows from that mesh to a converged one, since HSE06's electronic permittivity changed by about that share in our tests. Uncorrected, the mean electronic permittivity is 6.96.", "Where the gap without exact exchange is narrow or closed, as it is here, HSE06's electronic permittivity can be far off.", "The remaining notes are on the crystal's structure and ground state.", "Learned potentials relaxed some other structures of this formula and put them higher, and DFT didn't calculate them, so one may still be lower."]}, "run_times": {"this_property": ["HSE06 single point (20 atoms, 18 k-points): 60 s on 16 vCPUs (Intel Xeon).", "HSE06 DFPT permittivity and Born charges with their ground state (20 atoms, 18 k-points): 32 min on 32 vCPUs (Intel Xeon).", "r²SCAN DFPT permittivity and Born charges with their ground state (20 atoms, 18 k-points): 3.1 min on 16 vCPUs (Intel Xeon).", "r²SCAN DFPT permittivity and Born charges with their ground state (20 atoms, 36 k-points, further k-points of its own for the field's response): 1.9 min on 16 vCPUs (Intel Xeon).", "Together these used 19 vCPU-hours."]}}